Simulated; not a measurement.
{"formula": "MnPtSnO6", "space_group": "P4_2nm", "property": "refractive index and optical absorption", "method": {"name": "r²SCAN+U by independent particles, moved to HSE06's gap, without excitons, local fields, phonons or spin–orbit coupling", "program": "dft", "known_error": "We have no test on magnets, and in our tests on 54 other crystals with direct gaps over 1.2 eV, it missed the refractive index measured below the gap by 3% on average."}, "notes": ["The onsets share the error of HSE06's gap. In our tests on 44 magnetic insulators of 3d metals, HSE06 missed the measured gap, mostly an edge of absorption, by 0.7 eV on average, and was usually too wide.", "The remaining notes are on the crystal's structure and ground state.", "In our tests on oxides, the gap in r²SCAN with a U missed measured ones by 0.5 eV on average, and was about as often too wide as too narrow.", "r²SCAN+U can choose the wrong magnetic order, or give one to a crystal that really has none."], "caution": "Some of these results are doubtful; see the notes after them.", "values": {"refractive_index_at_long_wavelengths": 2.53, "electronic_permittivity": 6.41, "refractive_index_at_589_nm": 2.79, "refractive_index_at_589_nm_by_polarisation": {"across c": 2.74, "along c": 2.89}, "birefringence_at_long_wavelengths": 0.175, "birefringence_at_589_nm": 0.15, "abbe_number": null, "onset_of_direct_absorption_at_1_per_μm_eV": 2.13, "onset_above_band_gap_eV": 0.22, "onset_of_direct_absorption_at_10_per_μm_eV": 2.93, "direct_absorption_at_589_nm_per_μm": 0.82, "efficiency_of_an_ideal_solar_cell_0.5_μm_thick_by_direct_absorption_percent": 16.8}, "structure": {"cell": {"a": 4.567, "c": 9.283}, "sites": [["Mn", "2a", 0, 0, 0], ["Pt", "2a", 0, 0, 0.3345], ["Sn", "2a", 0, 0, 0.6676], ["O", "4c", 0.1839, 0.1839, 0.1597], ["O", "4c", 0.1915, 0.1915, 0.8413], ["O", "4c", 0.202, 0.202, 0.4993]], "relaxed_in": "r²SCAN+U (U = 1.7 eV on Mn)", "starting_structure": "a calculated one from the Alexandria database"}, "ground_state": {"method": "r²SCAN+U", "program": "dft", "energy_above_hull_meV_per_atom": 44, "magnetic_order": "antiferromagnetic"}, "notes_on_the_results": {"notes": ["Every transition is moved up by 1.23 eV, which makes the least direct gap 2.07 eV, as in HSE06. The band gap in HSE06 is 1.91 eV, and without phonons nothing is absorbed between the two.", "The transition across r²SCAN+U's least direct gap is weak: its Kane energy 2|p|²/m is 0.02 eV, as a mean over polarisations (0.03 across c and 0.00 along c). No transition at that point up to 3.0 eV higher has a mean Kane energy of 1 eV.", "Some polarisation reaches 1 per μm at 2.09 eV, and at 2.28 eV all of them do, a spread of 0.19 eV. By axis, it is first reached at 2.09 eV across c and 2.26 eV along c. In between, the strongest absorption falls back to 1.6 per μm, at 2.28 eV.", "Up to 9 eV, the mean ε₂, smoothed, has peaks of 1.7 at 2.9 eV, 6.4 at 4.1 eV and 8.8 at 6.0 eV.", "Light of 589 nm lies above the direct gap, so the index there is the real part of a complex one, which we haven't tested and which can change fast with the wavelength. The mean index rises by 0.1858 from 656 to 486 nm, for an Abbe number of 9.6, which doesn't count, since the crystal absorbs at or near those wavelengths.", "Sunlight (AM1.5G) offers 16.7 mA/cm² above the band gap of 1.91 eV, of which a film 500 nm thick on a mirror, with no reflection at its front, absorbs 11.4 by direct transitions. With only the radiative loss of a perfect absorber with that gap, a film's efficiency would be 16.8%. That is as uncertain as the absorption near the edge.", "The shift exceeds the gap that it corrects, so the strength of the absorption near the edge is uncertain. Where that absorption is strong, the index is uncertain too, even at long wavelengths. In a magnet one shift for all transitions is crude, and those within an ion's own shell, which colour many such crystals, are missing. If p, d or f levels of Pt form a band edge, spin–orbit coupling mixes them, which can brighten a weak or forbidden transition, though not one that parity forbids, and can shrink the spread between polarisations.", "The order of its spins splits polarisations that the given structure makes alike, so the spread of the onsets is unsure, and the birefringence may owe something to that order."]}, "run_times": {"this_property": ["HSE06 single point with band energies (36 atoms, 45 k-points, bands at 9 k-points, spin-polarised): 3.5 min on 32 vCPUs (AMD EPYC).", "r²SCAN+U single point with independent-particle optics, 2 runs (36 atoms, 96 k-points, spin-polarised): 2.0 min (1 k-point for the optics, 84 empty bands) and 54 min (132 empty bands) on 16 vCPUs (AMD EPYC).", "Together these used 17 vCPU-hours."]}}